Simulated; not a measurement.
{"formula": "SrIn2As2", "space_group": "P6_3/mmc", "property": "the elastic constants, and the bulk, shear and Young's moduli, in HSE06", "method": {"name": "small strains in HSE06, starting from the crystal as relaxed in HSE06", "program": "dft", "run_in": "HSE06", "as_run": ["The DFT code strained the relaxed crystal in HSE06. Its stresses are corrected for a coarse k-mesh by runs of r²SCAN. r²SCAN has next to no gap there, so a second coarse mesh checks that correction."], "in_general": "The crystal is relaxed in HSE06, with D3 dispersion if its ground state is in HSE06+D3 or has layers, chains or molecules, and strained slightly along each independent direction, in its magnetic order. Each cell's atoms are relaxed on a coarse k-mesh, and r²SCAN's change of stress on a fine one corrects for that, except in magnetic, correlated or nearly gapless insulators. The moduli are Hill's means at 0 K. The DFT code relaxes the crystal and each strained cell's atoms, and gives the stresses. Our own scripts combine them and fit the constants.", "caveats": ["Those differ slightly, which adds to the error of any difference between the runs, and can by itself fail a check."]}, "caution": "Some of these results are doubtful; see the notes after them.", "values": {"bulk_modulus_in_HSE06_in_GPa": 50, "shear_modulus_in_HSE06_in_GPa": 33, "Young's_modulus_in_HSE06_in_GPa": 81}, "structure": {"cell": {"a": 4.248, "c": 18.229}, "sites": [["Sr", "2a", 0, 0, 0], ["In", "4f", "1/3", "2/3", 0.1733], ["As", "4f", "1/3", "2/3", 0.6092]], "relaxed_in": "HSE06", "starting_structure": "a calculated one from the Materials Project"}, "notes_on_the_results": {"notes": ["The DFT code strained the relaxed crystal in HSE06. Its stresses are corrected for a coarse k-mesh by runs of r²SCAN. r²SCAN has next to no gap there, so a second coarse mesh checks that correction.", "Elastic constants in GPa (atoms relaxed under strains of about 2%, x along a and y in the plane of a and b): C₁₁ = 95.7, C₁₂ = 26.3, C₁₃ = 27.1, C₃₃ = 93.8, C₄₄ = 30.9.", "A polycrystal, by Hill's mean: bulk modulus 49.6 GPa, shear modulus 32.9 GPa, Young's modulus 80.8 GPa, Poisson's ratio 0.23.", "A strain moves atoms by up to 0.07 Å, so a constant may depend on the strain's size.", "With 72 k-points on the coarse mesh in place of 54, the bulk and shear moduli are 49.6 and 32.9 GPa, and single strains' stiffnesses move by up to 1%.", "Held at HSE06's lattice and not its own, and with its atoms relaxed, r²SCAN gives a bulk modulus of 50.5 GPa and a shear modulus of 32.8 GPa."], "on_the_method": {"caveats": ["With 72 k-points on the coarse mesh in place of 54, the bulk and shear moduli are 49.6 and 32.9 GPa, and single strains' stiffnesses move by up to 1%."]}}, "run_times": {"this_calculation": ["r²SCAN relaxation in a fixed cell for the elastic constants, 5 runs (10 atoms, 784 k-points): from 19 s (4 steps) to 2.5 min (5 steps) on 16 vCPUs, summing to 5.6 min.", "HSE06 relaxation in a fixed cell for the elastic constants, 3 runs (10 atoms, 54 k-points): from 48 s (4 steps) to 68 s (3 steps) on 16 vCPUs, summing to 3.0 min.", "HSE06 relaxation in a fixed cell for the elastic constants (10 atoms, 54 k-points, 3 steps): 4.1 min on 16 vCPUs (Intel Xeon).", "r²SCAN single point for the elastic constants, 8 runs (10 atoms): from 6 s (54 k-points) to 11 s (72 k-points) on 4 vCPUs (AMD EPYC), summing to 70 s.", "r²SCAN single point for the elastic constants, 2 runs (10 atoms, 784 k-points): 19 to 21 s each on 4 vCPUs (AMD EPYC).", "r²SCAN single point for the elastic constants, 2 runs (10 atoms, 784 k-points): 39 to 52 s each on 16 vCPUs (Intel Xeon).", "HSE06 single point for the elastic constants, 3 runs (10 atoms, 72 k-points): 32 to 69 s each on 16 vCPUs, summing to 2.2 min.", "HSE06 single point for the elastic constants (10 atoms, 72 k-points): 4.5 min on 16 vCPUs (Intel Xeon).", "Together these used 5.7 vCPU-hours."]}}